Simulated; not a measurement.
{"formula": "ZnScCrO4", "space_group": "Imma", "property": "band gap and magnetic moments under pressure", "method": {"name": "r²SCAN+U (U = 1 eV on Cr), from cells of slightly less and more volume with the shape and atoms relaxed, at 0 K", "program": "dft", "known_error": "In our tests of r²SCAN on nine mostly stiff crystals without moments, the gap's dE/d ln V was on average 1.0 eV from the measured one and its dE/dP 7 meV per GPa, though a soft crystal's error per GPa can be many times that, and those tests say nothing of a magnet's slopes."}, "notes": ["The remaining notes are on the crystal's structure and ground state.", "In our tests on oxides, the gap in r²SCAN with a U missed measured ones by 0.5 eV on average, and was about as often too wide as too narrow.", "r²SCAN+U can choose the wrong magnetic order, or give one to a crystal that really has none."], "structure": {"cell": {"a": 5.943, "b": 6.125, "c": 8.505}, "sites": [["Zn", "4e", 0, 0.25, 0.6229], ["Sc", "4a", 0, 0, 0], ["Cr", "4c", 0.25, 0.25, 0.25], ["O", "8h", 0, 0.0257, 0.2467], ["O", "8i", 0.2356, 0.25, 0.0149]], "relaxed_in": "r²SCAN+U (U = 1 eV on Cr)", "starting_structure": "a calculated one from the Alexandria database"}, "values": {"gap_slope_with_pressure_meV_per_GPa": 8.2, "gap_slope_with_log_volume_eV": -1.45, "least_direct_gap_slope_with_log_volume_eV": -1.52, "log_moment_slope_with_log_volume": 0.2, "hydrostatic_bulk_modulus_GPa": 178}, "ground_state": {"method": "r²SCAN+U", "program": "dft", "energy_above_hull_meV_per_atom": 35, "band_gap_eV": 3.16, "magnetic_order": "antiferromagnetic"}, "notes_on_the_results": {"notes": ["With 2% less and more volume (steps of 0.02 in ln V), and the shape and atoms relaxed, in the same magnetic order, the pressure changes by +3.71 and −3.40 GPa, which is a bulk modulus of 178 GPa. Each 1% of volume changes a by 0.37%, b by 0.31% and c by 0.32%.", "The r²SCAN+U gap changes by +28 meV when squeezed and by −30 meV when stretched, so dE/d ln V is −1.45 eV and dE/dP is 8.2 meV per GPa.", "The least direct gap changes by +30 meV when squeezed and by −30 meV when stretched, so its dE/d ln V is −1.52 eV and its dE/dP is 8.5 meV per GPa.", "The integral of the spin density's size, which is 0.45 μB per atom, changes by −0.40% when squeezed and by +0.39% when stretched, so d ln m/d ln V is 0.20."]}, "run_times": {"this_property": ["r²SCAN+U relaxation in a fixed cell, 6 runs (28 atoms, 144 k-points, spin-polarised): from 41 s (2 steps) to 68 s (4 steps) on 16 vCPUs (AMD EPYC), summing to 5.3 min.", "r²SCAN+U single point with band energies, 3 runs (28 atoms, 144 k-points, bands at 47 k-points, spin-polarised): 29 to 34 s each on 16 vCPUs (AMD EPYC), summing to 96 s.", "Together these used 1.8 vCPU-hours."]}}